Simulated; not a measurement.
{"formula": "BiRh2Te3", "space_group": "P-3m1", "property": "band gap", "method": {"name": "HSE06, without phonons or spin–orbit coupling, but for the values that name the coupling", "program": "dft", "known_error": "In our tests HSE06 closed several narrow gaps, of up to 0.3 eV, and an optical one of 0.75 eV. A zero can also be false where the real crystal has a lower symmetry."}, "notes": ["The calculation keeps the crystal's symmetry, so it could miss a gap that needs orbitals or charges to order, or atoms to pair."], "structure": {"cell": {"a": 7.815, "c": 5.549}, "sites": [["Bi", "2d", "1/3", "2/3", 0.2795], ["Rh", "1a", 0, 0, 0], ["Rh", "3e", 0.5, 0, 0], ["Te", "6i", 0.1683, 0.8317, 0.7522]], "relaxed_in": "r²SCAN+rVV10", "starting_structure": "a calculated one from the Alexandria database"}, "values": {"band_gap_eV": 0.0, "band_gap_with_spin_orbit_eV": 0.0}, "ground_state": {"method": "r²SCAN+rVV10", "program": "dft", "energy_above_hull_meV_per_atom": 61, "band_gap_eV": 0.0, "band_gap_with_spin_orbit_eV": 0.0, "magnetic_order": "none"}, "notes_on_the_results": {"notes": ["The valence and conduction bands overlap, by at least 0.34 eV.", "When HSE06 is made self-consistent with spin–orbit coupling, any gap is still under 0.05 eV.", "The remaining notes are on the crystal's structure and ground state.", "Spin–orbit coupling takes the ground state's density of states at the Fermi level from 0.19 to 0.25 per eV per atom."]}, "run_times": {"this_property": ["HSE06 single point with band energies (12 atoms, 60 k-points, bands at 10 k-points): 35 s on 16 vCPUs (AMD EPYC).", "HSE06 single point (12 atoms, 60 k-points): 33 s on 16 vCPUs (Intel Xeon).", "HSE06+SOC single point with band energies (12 atoms, 60 k-points, bands at 2 k-points): 14 min on 16 vCPUs (Intel Xeon).", "Together these used 4.0 vCPU-hours."]}}